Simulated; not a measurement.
{"formula": "BiInTeS2", "space_group": "P2_1/m", "property": "doping limits", "method": {"name": "r²SCAN+rVV10 supercells of the charged native defects, at one k-point, corrected for their size, and set against HSE06's band edges", "program": "VASP 6.6.1, with our DFT code for the band edges and the permittivity, and pydefect 0.10.1 for the correction", "known_error": "Where two crystals' limits differed by 0.75 eV or more, the one with the lower value had reached the higher measured carrier density in 26 of 26 p-type pairs, mostly against three oxides, and 36 of 47 n-type ones, and in wide gaps the limits can be too hopeful by 0.7 eV or more."}, "notes": ["The limits are from vacancies of Bi, In, Te and S; interstitial Bi, In, Te and S; the antisites S on Bi, S on In, Te on Bi, Te on In, Bi on In, In on S, In on Te, Bi on S, Bi on Te and In on Bi. Net charges are in brackets, with any spin. With its electrons paired, each is taken at its usual charges, or, if it has none, at growing charges of both signs, up to one that is too great for it, and beyond 4 only as far as its ions' full charges lead. Unpaired electrons are tried where one of those states has a level for them. A listed state needn't be the defect's stable one anywhere in the gap, and at a high charge may include carriers that the host traps beside it. The supercell has 50 atoms, and its images lie 11.0 Å apart. There, at one mean-value k-point, away from Γ, VASP relaxed 85 defect structures with PBEsol, and then, with r²SCAN+rVV10, each defect's best at each charge that it held. A relaxation stops, often at its first step in the second functional, once it is predicted to gain under 4 meV more in the first or 8 meV in the second, and that gain is counted. One that runs out of steps may have up to 50 meV left. The size correction (after Kumagai and Oba) uses a static permittivity of 20 to 109 by axis.", "A limit is the Fermi level at which the first of these native defects costs nothing, and says nothing of whether a dopant dissolves or is shallow.", "The remaining notes are on the crystal's structure and ground state.", "With spin–orbit coupling a gap in r²SCAN+rVV10 is usually too narrow, so it needn't be nearer the real one than the gap without."], "caution": "Some of these results are doubtful; see the notes after them.", "structure": {"cell": {"a": 6.748, "b": 5.321, "c": 7.947, "beta": 96.66}, "sites": [["Bi", "2e", 0.2416, 0.25, 0.4084], ["In", "2e", 0.1172, 0.25, 0.8619], ["Te", "2e", 0.4946, 0.25, 0.7628], ["S", "2e", 0.9015, 0.25, 0.5711], ["S", "2e", 0.9453, 0.25, 0.1215]], "relaxed_in": "r²SCAN+rVV10", "starting_structure": "a calculated one from the Alexandria database"}, "values": {"host_band_gap_eV": 1.61, "p_type_limit_above_valence_band_eV": null, "n_type_limit_below_conduction_band_eV": 0.16, "growth_for_these_limits": "the best for each doping"}, "ground_state": {"method": "r²SCAN+rVV10", "program": "our DFT code", "energy_above_hull_meV_per_atom": 110, "magnetic_order": "none"}, "notes_on_the_results": {"notes": ["Aligned by the mean electrostatic potential, HSE06's valence-band top lies 0.21 eV below r²SCAN+rVV10's, and its conduction-band bottom 0.12 eV above r²SCAN+rVV10's, whose gap is 1.27 eV with the supercell's settings. These values leave out spin–orbit coupling, which narrows the ground state's gap by 0.12 eV. The chemical potentials are bounded by the crystal's competing phases, calculated in our DFT code with r²SCAN+rVV10 at 0 K. Any lower form of its own formula is ignored. These energies put the crystal 110 meV per atom above its competing phases of other formulas, so it is taken as level with them, which narrows the chemical potentials' range or fixes them. No growth is in equilibrium with so unstable a crystal. Its own atoms' chemical potentials are on average 0.11 eV higher than those that are used, and one element's may be many times that, which could shift a limit either way.", "p-type limit: not settled, since the whole cell rearranged around interstitial Bi (5+) and In on Te (5+), which might pin first. The structures that did settle put it at 0.55 eV or more, counted from the valence-band top into the gap. With the Fermi level at that value, interstitial In (3+) costs nothing. This is with chemical potentials, counted from the elements at 0 K, of −0.68 eV for Bi, −1.43 eV for In, 0.00 eV for Te and −0.34 eV for S, in equilibrium with elemental Te, solid In₂S₃ from the Materials Project, solid Bi₂Te₂S from the Materials Project and solid BiInS₃ (structure by analogy). The limit depends on how stable solid BiInS₃ really is, for which only a predicted structure was used.", "In that growth, with the Fermi level at the valence-band top, the formation energies, in the order in which the donors would pin it, are −1.65 eV for interstitial In (3+), −0.96 eV for the S vacancy (2+), −1.40 eV for interstitial Bi (3+), −0.83 eV for Bi on In (2+), −1.80 eV for In on S (5+), −0.94 eV for Te on In (3+), −0.90 eV for In on Te (3+), −0.90 eV for In on S (4+, spin 1/2), −0.35 eV for Te on In (2+, spin 1/2), −0.33 eV for the Te vacancy (2+), −0.38 eV for In on S (3+), −0.20 eV for interstitial Bi (2+, spin 1/2), −0.02 eV for Te on Bi (+), 0.07 eV for Bi on In (+, spin 1/2), 0.22 eV for S on In (3+), 0.30 eV for S on In (2+, spin 1/2), 0.21 eV for Te on In (+), 0.75 eV for In on Te (2+, spin 1/2), 0.89 eV for In on S (2+, spin 1/2), 0.50 eV for interstitial In (+), 0.68 eV for S on In (+), 1.36 eV for S on Bi (+), 1.43 eV for In on Te (+) and 1.76 eV for In on S (+). Interstitial In (3+) has 1 S at 2.57 Å and 3 Te at 2.79 Å.", "n-type limit: 0.16 eV, counted from the conduction-band bottom into the gap. With the Fermi level there, the Bi vacancy (3−) costs nothing. By HSE06's edges that is too near the edge to tell whether n-type doping is hindered. This is with chemical potentials, counted from the elements at 0 K, of 0.00 eV for Bi, −0.75 eV for In, −0.45 eV for Te and −0.79 eV for S, in equilibrium with elemental Bi, solid In₂S₃ from the Materials Project, solid Bi₂Te₂S from the Materials Project and solid Bi₃In₄S₁₀ from the Materials Project.", "In that growth, with the Fermi level at the conduction-band bottom, the formation energies, in the order in which the acceptors would pin it, are −0.49 eV for the Bi vacancy (3−), −0.46 eV for the In vacancy (3−), 0.01 eV for Bi on Te (−), 0.81 eV for In on Te (3−), 1.09 eV for the S vacancy (2−), 1.21 eV for In on Te (2−, spin 1/2), 1.96 eV for In on S (3−), 0.69 eV for Bi on S (−), 2.04 eV for In on S (2−, spin 1/2), 1.02 eV for In on Te (−) and 2.12 eV for In on S (−). Where a defect costs more at a greater charge, by these energies it never takes that charge with the Fermi level in the gap. Around the Bi vacancy (3−), its 4 nearest S (at first 2.76 to 2.85 Å away) move by up to 0.3 Å inwards, and its nearest Te (at first 3.12 Å away) moves about 0.25 Å outwards.", "Interstitial In (2+), the S vacancy (−), the Te vacancy (2−), the Te vacancy (−), interstitial S (2−), interstitial S (−), interstitial Te (2−), interstitial Te (−), In on Bi (2−) and In on Bi (−) are left out, since each doesn't hold that charge here, and gives electrons to the conduction band or to distant atoms. Whether a defect holds a charge was tested only in PBEsol or r²SCAN, so a state that is left out might be held with the Fermi level between r²SCAN's band edge and HSE06's. A hole or an electron in a wide orbital that is made of a band's own states is taken to move with that band's edge from r²SCAN to HSE06. The formation energies above include that change, which is 0.12 eV for interstitial Bi (2+, spin 1/2), 0.12 eV for In on S (2+, spin 1/2), 0.25 eV for the S vacancy (2−), 0.50 eV for In on S (3−) and 0.37 eV for In on S (2−, spin 1/2).", "The remaining notes are on the crystal's structure and ground state.", "Spin–orbit coupling narrows the gap in r²SCAN+rVV10 little, if at all. In our tests on such compounds of Pb, Bi or Po, that gap was typically 20 to 30% narrower than HSE06's, which may itself be too wide."]}, "run_times": {"this_property": ["Our DFT code, r²SCAN single point, 2 runs (10 atoms): 6 s (36 k-points) and 17 s (150 k-points) on 4 vCPUs (AMD EPYC).", "Our DFT code, r²SCAN single point with band energies (10 atoms, 36 k-points, bands at 97 k-points): 9 s on 16 vCPUs (AMD EPYC).", "Our DFT code, r²SCAN single point with band energies, 4 runs (10 atoms): from 9 s (36 k-points, bands at 10 k-points) to 22 s (36 k-points, bands at 67 k-points) on 4 vCPUs, summing to 55 s.", "Our DFT code, HSE06 single point with band energies (10 atoms, 75 k-points, bands at 9 k-points): 6.4 min on 16 vCPUs (AMD EPYC).", "Our DFT code, r²SCAN DFPT Γ-point phonons, permittivity and Born charges with their ground state (10 atoms, 60 k-points, 280-point k-mesh for the density and further k-points of its own for the field's response): 98 s on 16 vCPUs (AMD EPYC).", "Our DFT code, r²SCAN DFPT Γ-point phonons with their ground state (10 atoms, 210 k-points): 56 s on 16 vCPUs (AMD EPYC).", "pydefect, finite-size charge corrections, 120 runs: 1 to 4 s each on 4 vCPUs (AMD EPYC), summing to 5.3 min.", "Its runs, timed or not, include those on the perfect crystal, and any on an element, but not those behind its hull of competing phases."]}}